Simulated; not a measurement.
{"formula": "ScMgGa", "space_group": "P6_3/mmc", "property": "relaxed structure and formation energy", "method": {"name": "r²SCAN", "program": "dft", "known_error": "On alloys and other crystals with few anions or none in our tests, it missed measured formation enthalpies by 0.05 eV per atom and volumes by 1.5% on average. Its competing phases and elements may have used any of our builds. Put on one zero, their energies agreed within 0.13 meV per atom in nine of ten, but about one magnetic run in fifty ended in another state."}, "notes": ["A learned potential took the relaxation's first steps, and DFT finished it. No distortion of lower symmetry was looked for, except any that an order of spins or orbitals brings, so the crystal may be unstable against one.", "The hull is built from a list of measured and predicted phases of these elements, in the same method. Most of those were relaxed by a learned potential and then loosely by DFT, which in a few left the potential's cell as it was.", "In our tests the cohesive energies of 22 transition metals missed by 0.4 eV per atom on average, and a compound carries its elements' errors in proportion.", "The states at the Fermi level are averaged over about 0.1 eV.", "The formation energy is relative to hcp Sc (ferromagnetic in r²SCAN, unlike the real metal; the moments lower that metal by about 40 meV per Sc atom), hcp Mg and α-Ga."], "structure": {"cell": {"a": 4.755, "c": 5.878}, "sites": [["Sc", "2c", "1/3", "2/3", 0.25], ["Mg", "2a", 0, 0, 0], ["Ga", "2d", "1/3", "2/3", 0.75]], "relaxed_in": "r²SCAN", "before_relaxation": {"source": "a calculated one from the Open Quantum Materials Database", "space_group": "P6_3/mmc", "cell": {"a": 4.776, "c": 5.892}, "sites": [["Sc", "2c", "1/3", "2/3", 0.25], ["Mg", "2a", 0, 0, 0], ["Ga", "2d", "1/3", "2/3", 0.75]]}}, "values": {"formation_energy_eV_per_atom": -0.482, "energy_above_hull_meV_per_atom": 0, "cohesive_energy_eV_per_atom": 3.34, "band_gap_eV": 0.0, "states_at_fermi_level_per_eV_per_atom": 0.17, "unenhanced_sommerfeld_coefficient_mJ_per_K2_per_mol_of_atoms": 0.4, "density_g_per_cm3": 4.01, "volume_Å3_per_atom": 19.18, "magnetic_order": "none", "dimensions_of_bonding": 3, "is_polar": false, "nearest_neighbours_Å": {"Sc–Ga": 2.75, "Mg–Mg": 2.94}, "neighbours": {"Sc": "5 Ga (3 at 2.75 and 2 at 2.94 Å) and 6 Mg at 3.11 Å", "Mg": "2 Mg at 2.94 Å, 6 Sc at 3.11 Å and 6 Ga at 3.11 Å", "Ga": "5 Sc (3 at 2.75 and 2 at 2.94 Å) and 6 Mg at 3.11 Å"}, "lowest_mixture_of_other_formulas": [{"formula": "Sc2MgGa2", "space_group": "P4/mbm", "share_of_atoms": 0.833, "formation_energy_eV_per_atom": -0.57, "structure_is_from": "the Materials Project"}, {"formula": "Mg", "share_of_atoms": 0.167}], "energy_above_that_mixture_meV_per_atom": -7}, "notes_on_the_results": {"notes": ["Another structure of this formula, one built by analogy with a form of YMgGa, in space group P-62m, lies 8 meV per atom above the crystal.", "The relaxed crystal is itself among the listed phases, one from OQMD.", "No lower state came from starting with parallel spins.", "Its electrons could fill whole bands, but these overlap the next by at least 1.81 eV."]}, "run_times": {"relaxation_and_ground_state": ["The learned potential PET-MAD, first guess at the structure, which DFT may not use (6 atoms): 14 s on 4 vCPUs (AMD EPYC).", "r²SCAN single point, 5 runs (6 atoms): from 5 s (384 k-points, light settings) to 11 s (384 k-points, spin-polarised, light settings) on 4 vCPUs (AMD EPYC), summing to 39 s.", "r²SCAN relaxation (6 atoms, 448 k-points, 4 steps): 10 s on 4 vCPUs (AMD EPYC).", "r²SCAN single point with band energies (6 atoms, 448 k-points, bands at 162 k-points): 12 s on 4 vCPUs (AMD EPYC).", "Together these used 5.0 vCPU-minutes."]}}